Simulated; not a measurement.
{"formula": "KSnO(PO4)", "space_group": "Pna2_1", "property": "orbital make-up of the electronic states", "method": {"name": "r²SCAN, with Löwdin's projections of the states", "program": "our DFT code", "known_error": "In our tests on 61 crystals, our DFT code and VASP agreed within 0.05 eV on a centre and 1 point on a share nine times in ten, but another choice of orbitals often changes a share by 10 to 60% of itself, and typically moves a centre by 0.1 eV, or by 0.3 for an early metal's d and 0.7 for a metal's p."}, "notes": ["Our DFT code projects the states on free atoms' orbitals, made orthogonal by Löwdin's method, and our own script averages over energy, so counts and shares are approximate.", "A shell's centre is the mean energy of the middle 80% of its filled states, over all its element's atoms, and its marks are the means around their 10% and 90% points. Its count includes its share of the bonds, so a formally empty shell has one too.", "What a shell has below the lowest energy that is counted, as in the 2s bands of N, O and F, is left out, so its count can be short.", "Energies are from the valence-band top, and states are counted down to −12 eV, or −17 for K 3p and Sn 5s. A shell may have gaps between its marks, so its centre is a mean and needn't be a level. Weight in a distant band can pull a mark far out, and the centre too.", "The shares of the highest filled and the lowest empty state are means over any states that are degenerate with them. Those within 0.3 eV can differ, since a flatter band nearby can outweigh that state.", "These states are calculated without spin–orbit coupling, which would split Sn 5p.", "The remaining notes are on the crystal's structure and ground state.", "The gap in r²SCAN is typically 20 to 30% too narrow, by our tests."], "caution": "Some of these results are doubtful; see the notes after them.", "structure": {"cell": {"a": 13.192, "b": 6.553, "c": 10.789}, "sites": [["K", "4a", 0.1099, 0.1955, 0], ["K", "4a", 0.1271, 0.7757, 0.2575], ["Sn", "4a", 0.1271, 0.4978, 0.5536], ["Sn", "4a", 0.2482, 0.7548, 0.8029], ["P", "4a", 0.0009, 0.6575, 0.8035], ["P", "4a", 0.1762, 0.0012, 0.5508], ["O", "4a", 0.0133, 0.4884, 0.4151], ["O", "4a", 0.0135, 0.5212, 0.6868], ["O", "4a", 0.0923, 0.206, 0.2823], ["O", "4a", 0.0924, 0.7971, 0.8254], ["O", "4a", 0.1059, 0.8164, 0.529], ["O", "4a", 0.1073, 0.1859, 0.5739], ["O", "4a", 0.2282, 0.4847, 0.4168], ["O", "4a", 0.2357, 0.5352, 0.6781], ["O", "4a", 0.245, 0.0276, 0.4364], ["O", "4a", 0.2495, 0.9685, 0.6598]], "relaxed_in": "r²SCAN", "starting_structure": "a calculated one from the Materials Project"}, "values": {"filled_shells": {"K 3p": {"electrons_per_atom": 6.0, "centre_eV": -11.19, "lower_mark_eV": -11.3, "upper_mark_eV": -11.1}, "Sn 5s": {"electrons_per_atom": 0.7, "centre_eV": -7.09, "lower_mark_eV": -12.0, "upper_mark_eV": -3.3}, "Sn 5p": {"electrons_per_atom": 0.9, "centre_eV": -4.59, "lower_mark_eV": -7.9, "upper_mark_eV": -1.6}, "P 3p": {"electrons_per_atom": 1.1, "centre_eV": -5.19, "lower_mark_eV": -6.9, "upper_mark_eV": -2.9}, "O 2p": {"electrons_per_atom": 5.1, "centre_eV": -2.57, "lower_mark_eV": -6.4, "upper_mark_eV": -0.5}}, "shares_within_0.3_eV_of_the_valence_band_top_percent": {"O 2p": 96, "Sn 5p": 1, "the rest": 2}, "shares_within_0.3_eV_of_the_conduction_band_bottom_percent": {"Sn 5s": 34, "O 2p": 15, "the rest": 50}, "shares_of_the_highest_filled_state_percent": {"O 2p": 97, "the rest": 2}, "shares_of_the_lowest_empty_state_percent": {"Sn 5s": 33, "O 2p": 13, "the rest": 54}}, "ground_state": {"method": "r²SCAN", "program": "our DFT code", "energy_above_hull_meV_per_atom": 0, "magnetic_order": "none"}, "notes_on_the_results": {"notes": ["The highest energy at which K 3p holds most of the states is −11.04 eV, and the next band begins 1.70 eV above that.", "The rest of the states lies in shells that aren't named, such as most elements' outer s, or in no orbital, as between the atoms. At the conduction-band bottom it is so large that the named shells are a poor description. Most metals' empty p shells aren't projected on, so their neighbours' counts and shares take in part of that weight."]}, "run_times": {"this_property": ["Our DFT code, r²SCAN single point with density of states (64 atoms, 36 k-points, 270-point k-mesh for the density of states): 6.8 min on 16 vCPUs (AMD EPYC)."]}}